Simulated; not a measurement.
{"material": "amorphous SiO₂/largely crystalline HfO₂ with an oxide layer of 75% Ta and 25% Sc", "family": "dipole layers between amorphous silica and largely crystalline hafnia", "design": {"dopant": "Sc", "codopant": "Ta", "share": 75}, "added_cations_1e14_per_cm2": {"Sc": 1.81, "Ta": 5.44}, "method": "Learned potentials made this structure. NEP89 quenched the two films, and PET-MAD relaxed them, and then, with every mass set to 25 u, melted the middle of the stack at 5000 K, held it at 3200 K for 4.5 ps, cooled it to 1400 K in 9 ps and then to 100 K, and relaxed it. r²SCAN at 500 eV (PAW, Γ point, dipole correction) then relaxed it for up to 12 steps, towards 0.12 eV/Å. Atoms tagged 0 stayed where the potentials put them, and those tagged 2 moved as one body. The undoped stacks' and crystalline oxides' values were calculated beforehand in the DFT code, with the same PAW files. A threshold shift is the vacuum step of a blank, which is the same stack with a layer of HfO₂, less this stack's.", "check_against_measurements": "This method missed its check: for six elements, differences between mean shifts were 0.32 V off, where 0.25 was allowed and predicting no change gives 0.44. That supports a large change's direction, and not its size. The other quantities are unchecked. Measured with Sc alone, in other stacks: −0.05 V for a whole film of its oxide, with fixed charge taken out (Adachi et al., ECS Transactions 11(4), 157, 2007).", "limits": "There is no silicon channel, gate metal or fixed charge, and the layer was put at the interface by hand. The potentials have no explicit long-range electrostatics. PET-MAD's energies favour large dipoles more than r²SCAN's do, so it probably exaggerates differences between layers. The slab's free faces can set its gap. The melt's height is fixed by an assumed volume for each oxide, which the added thickness mostly repeats.", "note": "This is one small glass. Its step scatters from glass to glass by 0.6 to 1.2 V, depending on the layer, so only the mean of many is a prediction. A state's shares are as the DFT code divides it among the atoms, and another division would give other shares.", "zero_of_the_shifts": "The blank only adds HfO₂ to HfO₂, which should shift nothing, yet its vacuum step lies 0.26 ± 0.05 V from that of the stack with no layer, for an unknown cause. So the zero of these shifts is unsure by about that much, and those from the blank were mostly more negative than the measured ones. This layer's mean shift is negative from the blank and positive from the stack with no layer, so the calculation doesn't show which way it moves a threshold.", "threshold_shift_of_all_cells_V": {"mean": -0.075, "standard_error": 0.071, "cells": 124, "mean_from_the_stack_with_no_layer": 0.193}, "r2SCAN": {"vacuum_step_hafnia_less_silica_eV": -1.805, "slab_gap_eV": 3.958, "highest_filled_state_shares": {"O": 0.95, "Si": 0.01, "Hf": 0.02, "Ta": 0.01, "Sc": 0.0}, "lowest_empty_state_shares": {"O": 0.35, "Si": 0.0, "Hf": 0.25, "Ta": 0.38, "Sc": 0.02}, "threshold_shift_V": 0.183, "largest_force_left_eV_per_angstrom": 0.117, "dopants": {"Sc": {"effective_coordination_number": 3.46, "oxygen_bond_angstrom": 1.989, "share_of_its_oxygens_on_Si": 0.43, "share_of_its_oxygens_on_Hf": 0.43}, "Ta": {"effective_coordination_number": 4.8, "oxygen_bond_angstrom": 1.913, "share_of_its_oxygens_on_Si": 0.27, "share_of_its_oxygens_on_Hf": 0.5}}, "Si_O_Si_bridges": 43, "oxygens_on_one_Si": 10, "O_O_bonds": 0}, "structure_from_the_learned_potentials": {"cell_angstrom": [10.5, 10.5, 29.0], "elements": "O Si O Si O O O Si Si Si Si O O O O O O O Si O O O O O O O O Si Si O O O Si Si Si Si O O O O O Si O Si Si O O Si O O O Si Si Si O O Si O O O O O O O O O O Si Si O O Si O O O O Hf O Hf O Hf O O O O O O O Hf O O O O Hf O Hf Hf Hf Hf Hf O O O O O O O O Hf Hf O O O O O O O O Hf Hf O O Hf O Hf O O Hf O Hf O Hf O O Hf O Hf O Hf Hf O Hf O O Ta Sc Sc O O O Ta O Ta O O O O O Ta Ta O O O O Ta O O O O O", "tags": "11100011011101111000110011011101001011001111000111100000000100000100000112211211111112122112122122112222121111211122211212222222211211212212112211111111111111111111111111", "positions_angstrom": [[1.455, 6.106, 16.478], [4.206, 0.819, 11.82], [6.292, 2.784, 9.463], [8.991, 2.382, 6.154], [5.299, 9.043, 7.054], [9.316, 6.219, 5.068], [10.244, 9.739, 20.375], [9.014, 2.545, 11.106], [4.609, 7.704, 7.636], [1.238, 4.008, 10.918], [6.654, 4.124, 10.352], [1.693, 10.294, 10.049], [9.418, 9.768, 7.416], [3.175, 10.112, 12.209], [7.017, 5.253, 9.26], [1.954, 3.955, 9.474], [3.908, 5.439, 9.463], [3.86, 3.095, 7.942], [1.38, 1.75, 6.513], [6.755, 5.609, 5.061], [4.114, 1.927, 13.009], [4.902, 7.62, 9.299], [10.026, 8.776, 5.067], [5.055, 3.831, 5.802], [5.619, 5.095, 11.173], [10.282, 3.392, 10.588], [8.08, 2.36, 7.508], [4.801, 6.374, 10.409], [9.17, 7.49, 10.74], [10.414, 10.024, 15.598], [10.437, 7.407, 7.266], [9.214, 1.903, 15.015], [5.292, 5.45, 5.734], [2.692, 6.386, 6.085], [2.661, 0.852, 9.268], [8.342, 5.941, 8.694], [4.395, 7.066, 11.862], [9.353, 5.999, 9.968], [0.071, 2.704, 6.427], [8.96, 0.892, 5.45], [9.431, 1.787, 12.433], [0.908, 5.613, 15.013], [1.271, 5.507, 11.538], [1.759, 9.662, 11.57], [9.948, 10.167, 5.918], [8.339, 5.241, 7.253], [8.464, 3.611, 5.235], [7.347, 1.692, 8.799], [7.813, 3.639, 11.371], [1.8, 8.034, 11.597], [5.674, 0.142, 11.781], [4.161, 2.634, 6.42], [5.199, 0.071, 7.568], [8.218, 5.172, 5.634], [0.951, 0.298, 5.915], [2.693, 2.35, 5.748], [10.4, 7.28, 5.635], [2.547, 5.174, 7.178], [3.906, 0.121, 8.547], [10.094, 8.517, 9.8], [8.208, 7.57, 8.535], [5.4, 6.366, 7.101], [3.919, 6.022, 5.051], [6.625, 0.3, 8.276], [1.715, 1.569, 8.077], [3.529, 1.559, 10.485], [4.995, 1.237, 6.442], [9.597, 8.398, 8.266], [3.162, 4.442, 8.506], [3.12, 7.67, 6.979], [1.366, 6.71, 5.234], [0.945, 6.877, 12.315], [2.286, 9.464, 16.984], [1.803, 9.721, 23.945], [1.804, 6.223, 23.949], [1.79, 4.408, 14.438], [4.059, 4.336, 19.691], [1.801, 2.721, 23.945], [6.902, 2.593, 18.819], [0.083, 7.901, 18.105], [3.988, 0.723, 19.794], [2.195, 4.67, 19.073], [4.078, 8.151, 14.838], [8.141, 6.227, 20.089], [7.41, 8.199, 19.16], [4.208, 4.474, 21.935], [0.783, 3.025, 16.545], [9.457, 4.479, 21.934], [2.954, 7.972, 23.52], [7.316, 4.187, 15.549], [5.388, 9.683, 20.332], [9.461, 7.971, 21.936], [7.314, 0.717, 19.354], [2.95, 0.972, 23.518], [6.728, 0.974, 22.132], [4.303, 9.175, 16.629], [0.368, 9.721, 22.416], [5.618, 6.223, 22.42], [4.024, 8.161, 19.896], [9.33, 8.016, 19.806], [9.454, 0.978, 21.933], [1.483, 4.474, 22.131], [9.494, 9.725, 23.884], [9.492, 2.726, 23.885], [0.162, 6.331, 20.195], [9.496, 6.223, 23.891], [8.469, 9.984, 13.562], [5.067, 7.994, 18.081], [1.212, 2.895, 18.429], [9.118, 4.48, 19.874], [6.732, 4.474, 22.129], [1.167, 6.806, 13.929], [3.958, 3.105, 15.346], [3.088, 2.423, 19.106], [4.204, 0.973, 21.935], [7.055, 6.223, 23.948], [4.245, 9.724, 23.893], [6.194, 9.624, 16.224], [6.648, 6.363, 18.61], [8.199, 0.974, 23.517], [2.638, 7.108, 18.956], [4.245, 6.221, 23.888], [8.204, 7.972, 23.519], [1.488, 7.972, 22.129], [2.95, 4.471, 23.519], [7.052, 2.725, 23.946], [6.735, 7.972, 22.131], [5.614, 2.724, 22.419], [7.054, 9.722, 23.946], [9.38, 1.027, 19.684], [0.179, 2.742, 20.205], [5.616, 9.722, 22.42], [8.907, 2.342, 17.973], [9.013, 9.892, 18.122], [0.365, 2.724, 22.416], [8.174, 2.784, 20.399], [8.202, 4.474, 23.519], [1.479, 0.972, 22.128], [9.344, 3.324, 16.251], [0.367, 6.224, 22.419], [5.339, 2.773, 20.179], [6.833, 9.75, 18.084], [4.21, 7.979, 21.938], [4.242, 2.723, 23.888], [1.134, 6.228, 18.353], [7.043, 9.346, 12.416], [7.777, 6.07, 15.071], [0.659, 0.865, 18.363], [9.788, 5.267, 15.207], [1.404, 1.446, 14.248], [4.925, 6.979, 13.713], [7.738, 8.117, 11.088], [9.951, 0.557, 13.819], [2.789, 9.721, 19.946], [0.535, 10.107, 12.51], [10.311, 4.686, 18.22], [4.775, 0.166, 18.044], [5.127, 6.152, 20.159], [2.569, 2.742, 13.836], [5.427, 3.872, 16.133], [6.09, 2.363, 16.972], [7.483, 4.503, 18.516], [1.939, 3.132, 12.081], [6.673, 7.54, 13.699], [0.439, 9.769, 17.304], [7.304, 6.713, 16.761], [9.868, 7.214, 12.176], [8.469, 1.485, 9.967], [5.208, 5.456, 14.718], [4.955, 4.736, 17.841]]}, "structure_after_r2SCAN": {"cell_angstrom": [10.5, 10.5, 29.0], "elements": "O Si O Si O O O Si Si Si Si O O O O O O O Si O O O O O O O O Si Si O O O Si Si Si Si O O O O O Si O Si Si O O Si O O O Si Si Si O O Si O O O O O O O O O O Si Si O O Si O O O O Hf O Hf O Hf O O O O O O O Hf O O O O Hf O Hf Hf Hf Hf Hf O O O O O O O O Hf Hf O O O O O O O O Hf Hf O O Hf O Hf O O Hf O Hf O Hf O O Hf O Hf O Hf Hf O Hf O O Ta Sc Sc O O O Ta O Ta O O O O O Ta Ta O O O O Ta O O O O O", "tags": "11100011011101111000110011011101001011001111000111100000000100000100000112211211111112122112122122112222121111211122211212222222211211212212112211111111111111111111111111", "positions_angstrom": [[1.405, 6.164, 16.321], [4.164, 0.866, 11.765], [6.276, 2.798, 9.441], [8.991, 2.382, 6.154], [5.299, 9.043, 7.054], [9.316, 6.219, 5.068], [10.1, 9.849, 20.104], [9.002, 2.579, 11.04], [4.609, 7.704, 7.636], [1.165, 4.036, 10.842], [6.634, 4.134, 10.34], [1.682, 10.302, 10.001], [9.418, 9.768, 7.416], [3.156, 10.136, 12.156], [7.008, 5.265, 9.257], [1.926, 3.99, 9.433], [3.952, 5.41, 9.443], [3.86, 3.095, 7.942], [1.38, 1.75, 6.513], [6.755, 5.609, 5.061], [4.06, 1.969, 12.959], [4.91, 7.623, 9.281], [10.026, 8.776, 5.067], [5.055, 3.831, 5.802], [5.624, 5.124, 11.178], [10.212, 3.454, 10.448], [8.08, 2.36, 7.508], [4.808, 6.376, 10.373], [9.129, 7.504, 10.721], [10.337, 9.994, 15.414], [10.437, 7.407, 7.266], [9.118, 1.9, 14.907], [5.292, 5.45, 5.734], [2.692, 6.386, 6.085], [2.656, 0.86, 9.242], [8.342, 5.941, 8.694], [4.308, 7.095, 11.762], [9.347, 6.009, 9.966], [0.071, 2.704, 6.427], [8.96, 0.892, 5.45], [9.507, 1.867, 12.355], [0.86, 5.675, 14.859], [1.225, 5.526, 11.474], [1.744, 9.674, 11.51], [9.948, 10.167, 5.918], [8.339, 5.241, 7.253], [8.464, 3.611, 5.235], [7.33, 1.698, 8.788], [7.788, 3.64, 11.357], [1.777, 8.05, 11.486], [5.639, 0.224, 11.686], [4.161, 2.634, 6.42], [5.199, 0.071, 7.568], [8.218, 5.172, 5.634], [0.951, 0.298, 5.915], [2.693, 2.35, 5.748], [10.4, 7.28, 5.635], [2.547, 5.174, 7.178], [3.906, 0.121, 8.547], [10.067, 8.535, 9.803], [8.208, 7.57, 8.535], [5.4, 6.366, 7.101], [3.919, 6.022, 5.051], [6.625, 0.3, 8.276], [1.715, 1.569, 8.077], [3.488, 1.608, 10.445], [4.995, 1.237, 6.442], [9.597, 8.398, 8.266], [3.162, 4.442, 8.506], [3.12, 7.67, 6.979], [1.366, 6.71, 5.234], [0.921, 6.915, 12.226], [2.183, 9.54, 16.832], [1.614, 9.85, 23.682], [1.615, 6.352, 23.686], [1.726, 4.464, 14.275], [3.896, 4.469, 19.444], [1.612, 2.849, 23.682], [6.733, 2.71, 18.601], [-0.052, 7.986, 17.876], [3.848, 0.849, 19.521], [2.017, 4.75, 18.886], [3.923, 8.26, 14.644], [7.991, 6.35, 19.823], [7.244, 8.342, 18.923], [4.019, 4.602, 21.672], [0.662, 3.161, 16.308], [9.268, 4.608, 21.671], [2.764, 8.101, 23.258], [7.267, 4.315, 15.316], [5.23, 9.825, 20.08], [9.272, 8.1, 21.673], [7.182, 0.831, 19.091], [2.761, 1.1, 23.255], [6.54, 1.103, 21.869], [4.188, 9.337, 16.36], [0.178, 9.85, 22.153], [5.429, 6.352, 22.157], [3.887, 8.297, 19.627], [9.158, 8.134, 19.553], [9.265, 1.106, 21.67], [1.294, 4.602, 21.868], [9.305, 9.854, 23.621], [9.303, 2.854, 23.622], [-0.008, 6.447, 19.966], [9.307, 6.352, 23.628], [8.415, 10.04, 13.407], [4.916, 8.115, 17.8], [1.068, 2.988, 18.183], [8.958, 4.579, 19.609], [6.544, 4.603, 21.866], [1.21, 6.882, 13.821], [3.86, 3.206, 15.226], [2.961, 2.538, 18.799], [4.015, 1.101, 21.672], [6.866, 6.351, 23.685], [4.056, 9.853, 23.63], [6.079, 9.731, 15.932], [6.511, 6.492, 18.368], [8.01, 1.102, 23.254], [2.507, 7.162, 18.812], [4.056, 6.349, 23.626], [8.015, 8.101, 23.256], [1.299, 8.101, 21.866], [2.761, 4.599, 23.256], [6.862, 2.854, 23.683], [6.546, 8.1, 21.868], [5.425, 2.853, 22.156], [6.865, 9.85, 23.683], [9.226, 1.152, 19.437], [0.016, 2.866, 19.966], [5.427, 9.851, 22.157], [8.799, 2.496, 17.783], [8.877, 9.998, 17.857], [0.176, 2.852, 22.153], [7.998, 2.899, 20.17], [8.013, 4.602, 23.256], [1.29, 1.101, 21.866], [9.205, 3.416, 16.025], [0.178, 6.353, 22.156], [5.164, 2.898, 19.938], [6.744, 9.879, 17.778], [4.021, 8.107, 21.675], [4.052, 2.851, 23.625], [0.996, 6.315, 18.168], [6.975, 9.397, 12.312], [7.737, 6.199, 14.862], [0.519, 0.978, 18.133], [9.735, 5.366, 14.995], [1.356, 1.449, 14.192], [4.815, 7.06, 13.598], [7.68, 8.088, 11.058], [9.915, 0.579, 13.712], [2.648, 9.852, 19.668], [0.51, 10.102, 12.439], [10.164, 4.804, 17.976], [4.685, 0.317, 17.782], [4.991, 6.275, 19.912], [2.477, 2.77, 13.738], [5.361, 3.967, 15.931], [6.082, 2.447, 16.706], [7.324, 4.613, 18.281], [1.83, 3.11, 11.984], [6.557, 7.65, 13.594], [0.347, 9.84, 17.132], [7.252, 6.841, 16.556], [9.836, 7.241, 12.156], [8.442, 1.479, 9.959], [5.118, 5.548, 14.602], [4.828, 4.819, 17.613]]}, "run_times": ["melt and quench of 2 cells with the learned potential PET-MAD, 64 runs (170 atoms): 2,195 to 5,505 s each on 4 vCPUs (AMD EPYC, Intel Xeon).", "r²SCAN relaxation, 126 runs (170 atoms): 146 to 971 s each on 16 vCPUs (AMD EPYC, Intel Xeon).", "HSE06 single point, 4 runs (170 atoms): 446 to 531 s each on 16 vCPUs (AMD EPYC)."]}